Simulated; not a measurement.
{"formula": "Ti2NiCu3", "space_group": "Fddd", "property": "Bader charges", "method": {"name": "r²SCAN, with Bader's analysis of the density", "program": "our DFT code", "known_error": "In our tests on over 100 crystals, our DFT code's and VASP's mean charges of an element differed by 0.01 e in the median, and by about 0.3 e at most, in perchlorates, where our DFT code's match a calculation with all the electrons."}, "notes": ["A Bader charge is not an oxidation state: in a salt it's usually smaller, and in an alloy it also counts how the atoms share the space.", "Our own script averages the atoms' charges, and gives any maximum of the density on a bond between two like atoms of a non-metal or metalloid to those atoms.", "Electrons between the atoms, as in an electride, count as an atom's unless the density has a maximum there."], "values": {"mean_charges_e": {"Ti": 1.28, "Ni": -0.99, "Cu": -0.52}, "mean_basin_volumes_Å3": {"Ti": 10.2, "Ni": 15.3, "Cu": 13.7}}, "structure": {"origin_choice": 2, "cell": {"a": 5.616, "b": 6.756, "c": 16.195}, "sites": [["Ti", "16g", 0.125, 0.125, 0.3022], ["Ni", "8a", 0.125, 0.125, 0.125], ["Cu", "8b", 0.125, 0.125, 0.625], ["Cu", "16g", 0.125, 0.125, 0.4617]], "relaxed_in": "r²SCAN", "starting_structure": "a calculated one from the Alexandria database"}, "ground_state": {"method": "r²SCAN", "program": "our DFT code", "energy_above_hull_meV_per_atom": 77, "magnetic_order": "none"}, "run_times": {"this_property": ["Our DFT code, r²SCAN single point with Bader charges (12 atoms, 585 k-points): 2.1 min on 4 vCPUs (Intel Xeon)."]}}